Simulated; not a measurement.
{"material": "amorphous Ge₃₇Te₆₃", "family": "selector and phase-change alloys", "design": {"base": "Ge", "second": "Te", "second_percent": 63, "third": null, "third_percent": 0, "fourth": null, "fourth_percent": 0}, "nominal_atomic_percent": {"Ge": 37.0, "Te": 63.0}, "method": "A learned potential (a NEP) cooled 6 melts of about 100 atoms (starting temperature 1200 K) at 0.7 to 2.1 K/ps, under 0.3 GPa, and another, PET-MAD, annealed them. r²SCAN+rVV10 then relaxed each glass's atoms and volume at 0 K. The melts were cooled under a load, which was chosen to bring six trial glasses near their measured densities. So fast a quench leaves more disorder than a real glass has, and the composition may really crystallise or unmix. VASP then calculated the cells in r²SCAN+rVV10 at one k-point, without spin. A cell counts as relaxed if no force is over 0.15 eV/Å. A learned potential proposes how the ions follow a strain or a field, and directions in which it slides are pinned. That can leave one cell's modulus a fifth too high. The moduli are Voigt's averages, an upper bound. Neighbours are counted within 0.4 Å of the sum of their covalent radii but not across four-membered rings, and their means are over the atoms. The mean bond length averages each kind of bond's median. The formation energy is from the elements' crystals and molecules, whose runs had their own cutoff and k-meshes, with no correction. The electrons' responses are plain r²SCAN's. The spectrum is of independent electrons on a finer mesh, with the empty bands raised by HSE06's shift. Tauc's line is fitted where α is 100,000 to 400,000 per cm. The index is at 1550 nm, from that spectrum alone. The index leaves out the defects' absorption, below the Tauc gap or under 0.25 eV in r²SCAN. A nearly gapless cell's index can be a fifth from the others'.", "check_against_measurements": {"summary": "Against measurements on chalcogenide films and glasses, this method's mean error, and its root-mean-square error in a change, were: density 3% low and 4% (32 cases, and 1 with no value); Young's modulus 14% low and 20% (32 cases); index 7% high and 11% (18 cases); dielectric constant κ 4% high and 24% (8 cases, and 2 with no value); Tauc gap 22% low and 29% (27 cases). Over amorphous materials of all sorts, they were 1% high and 2% for 50 bond lengths, and 1% high and 13% for 53 coordination numbers. Between like materials the Tauc gap did no better than predicting no change. There were too few cases to judge dielectric constant κ. No formation energy or thermal conductivity was compared.", "properties": {"density": {"bar": "met", "least_change_taken_as_resolved": "10%"}, "Young's modulus": {"bar": "missed, with an error in a change of 20%, against a bar of 13% and 44% for predicting no change", "least_change_taken_as_resolved": "22%"}, "refractive index": {"bar": "missed, with an error in a change of 11%, against a bar of 3.5% and 22% for predicting no change", "least_change_taken_as_resolved": "13%"}, "mean bond length": {"bar": "missed, with an error in a change of 2.7% among films, against a bar of 2% and 22% for predicting no change", "least_change_taken_as_resolved": "4%"}, "mean coordination number": {"bar": "missed, with an error in a change of 13% (15% among films), against a bar of 10% and 69% for predicting no change", "least_change_taken_as_resolved": "17%"}}, "failed": {"Tauc gap, between like materials": "an error in a change of 29%, against a bar of 9% and 24% for predicting no change"}}, "remarks": ["Tauc's line is fitted to the cells' mean r²SCAN spectrum of independent electrons, raised by that much, where α is 100,000 to 400,000 cm⁻¹."], "caution": "Some of these results are doubtful; see the notes after them.", "density_g_per_cm3": {"mean": 5.43, "standard_error": 0.043, "cells": 6}, "youngs_modulus_gpa": {"mean": 23.364, "standard_error": 1.255, "cells": 6}, "refractive_index": {"mean": 4.512, "standard_error": 0.092, "cells": 4}, "static_dielectric_constant": {"mean": 25.933, "standard_error": 1.139, "cells": 3}, "tauc_gap_ev": {"mean": 0.468, "standard_error": 0.032, "cells": 4}, "mean_coordination": {"mean": 2.81, "standard_error": 0.022, "cells": 6}, "mean_bond_length_angstrom": {"mean": 2.702, "standard_error": 0.015, "cells": 6}, "formation_energy_ev_per_atom": {"mean": 0.059, "standard_error": 0.002, "cells": 6}, "reuss_lower_bound_on_youngs_modulus_gpa": 21.551, "neighbours": {"Ge": {"Ge": {"number": 0.261, "median_distance_angstrom": 2.555}, "Te": {"number": 3.257, "median_distance_angstrom": 2.682}}, "Te": {"Ge": {"number": 1.913, "median_distance_angstrom": 2.682}, "Te": {"number": 0.481, "median_distance_angstrom": 2.91}}}, "spectrum": {"note": "Near and below the gap it includes the defect states that so fast a quench leaves.", "photon_energy_ev": [0.5, 1.0, 1.5, 2.0, 2.5, 3.0, 3.5], "epsilon_2": [6.58, 8.041, 12.738, 14.28, 14.386, 14.284, 13.706]}, "notes_on_the_results": {"remarks": ["2 of the 6 melts showed Bragg peaks at first, and ended amorphous only when cooled again, faster.", "Cell 3 gave no response to a field. Its gap in r²SCAN is under 0.25 eV, which is too narrow for a finite field.", "Cell 2's response to a field is kept, but is doubtful. Its gap in r²SCAN is under 0.25 eV on the spectrum's finer mesh, and defect levels often inflate such a cell's ε∞, which here is 15.1.", "Where a cell's gap on that mesh is over 0.25 eV, ε∞ is 14.9, 16.8.", "HSE06's highest filled and lowest empty levels at Γ, which may be a defect's, lie 0.90, 0.61, 0.32, 0.94 eV apart in the cells. It puts the six levels on each side of the gap 0.29 eV further apart, on average, than r²SCAN does.", "The cells' own indices are 4.467, 4.266, 4.723, 4.625, and those cells' mean density is 5.409 g/cm³.", "These cells' mean spectrum absorbs at the index's wavelength (α is about 50,000 cm⁻¹), so that figure is the real part."]}, "run_times": ["melt and quench on a learned NEP in LAMMPS, and an anneal on PET-MAD-S 1.6, 6 runs (100 atoms): 1,169 to 1,877 s each on 4 vCPUs (AMD EPYC).", "r²SCAN+rVV10 relaxation in VASP, 6 runs (100 atoms): 411 to 1,979 s each on 16 vCPUs (AMD EPYC, Intel Xeon).", "r²SCAN response to a field in VASP, 3 runs (100 atoms): 2,071 to 3,984 s each on 16 vCPUs (AMD EPYC, Intel Xeon).", "r²SCAN+rVV10 force constants in VASP, 3 runs (100 atoms): 583 to 818 s each on 16 vCPUs (AMD EPYC).", "r²SCAN+rVV10 elastic constants in VASP, 6 runs (100 atoms): 784 to 2,289 s each on 16 vCPUs (AMD EPYC, Intel Xeon).", "HSE06 levels in VASP, 4 runs (100 atoms): 196 to 401 s each on 16 vCPUs (AMD EPYC, Intel Xeon).", "r²SCAN optical spectrum in VASP, 4 runs (100 atoms): 448 to 882 s each on 16 vCPUs (AMD EPYC, Intel Xeon).", "r²SCAN response to a field in VASP, with no result: 59 s on 16 vCPUs (Intel Xeon)."]}